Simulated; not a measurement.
{"formula": "Ba2Al2O5", "space_group": "Imma", "property": "point defect", "of": {"defect": "Ti on Al's site", "site": ["Al", "4a", 0, 0, 0]}, "method": {"name": "HSE06 supercell at one k-point, with the atoms held where r²SCAN left them after a search in PBEsol, and corrected for its size", "program": "VASP 6.6.1, with our DFT code for the band gap and the permittivities, and pydefect 0.10.1 for the correction", "known_error": "Twenty donors' levels were 0.13 eV from measured ones on average, but the eight deeper than 0.1 eV were 0.3 off and the worst 1.2."}, "notes": ["Charges from +1 to −1 were calculated, in a supercell of 90 atoms whose images lie 11.7 Å apart. There, at one mean-value k-point, away from Γ, VASP relaxed twelve defect structures with PBEsol, and then, with r²SCAN, the best at each charge that the defect held. A relaxation stops, often at its first step in the second functional, once it is predicted to gain under 4 meV more in the first or 8 meV in the second, and that gain is counted. One that runs out of steps may have up to 50 meV left. The size correction (after Kumagai and Oba) uses a static permittivity of 20 to 25 by axis. Of two sites it is on the one that is lowest at a charge of +1, by 1.41 eV in PBEsol. Its other charges were started only there, and on another site its levels may differ.", "Where Ti has a partly filled d or f shell, its levels are less sure, since its structures and spins come from semilocal functionals, and a hybrid too can misplace such a shell.", "Each charge's spin was chosen at a k-point that splits degenerate levels, and in PBEsol unless another came close there, so a higher one may be the true one. Only the nearest neighbours are listed, so longer bonds may be left out.", "The remaining notes are on the crystal's structure and ground state.", "The gap in r²SCAN is typically 20 to 30% too narrow, by our tests."], "caution": "Some of these results are doubtful; see the notes after them.", "structure": {"cell": {"a": 5.687, "b": 14.811, "c": 5.812}, "sites": [["Ba", "8h", 0, 0.1184, 0.5072], ["Al", "4a", 0, 0, 0], ["Al", "4e", 0, 0.25, 0.0748], ["O", "4c", 0.25, 0.25, 0.25], ["O", "8g", 0.25, 0.0063, 0.25], ["O", "8h", 0, 0.1399, 0.9576]], "relaxed_in": "r²SCAN", "starting_structure": "a guess, made by putting other elements into a known structure and scaling its cell"}, "values": {"host_band_gap_eV": 4.16, "stable_charges": [1, 0, -1], "transition_levels": [{"charges": "+1/0", "above_valence_band_eV": 2.81, "below_conduction_band_eV": 1.35}, {"charges": "0/-1", "above_valence_band_eV": 4.04, "below_conduction_band_eV": 0.12}]}, "ground_state": {"method": "r²SCAN", "program": "our DFT code", "energy_above_hull_meV_per_atom": 141, "magnetic_order": "none"}, "notes_on_the_results": {"notes": ["The perfect crystal gains by a distortion that a defect or a carrier set off in another calculation, so it is probably unstable at 0 K, and these numbers are for the undistorted form.", "VASP then ran HSE06 on three of the defect's structures and on the perfect cell, with the atoms held. Those are the states that were stable in r²SCAN or might become so, with any other spin that lay lowest in PBEsol but that neither of the two could hold, and the hybrid hasn't tested any other charge. The valence-band top is the perfect cell's highest level, moved by r²SCAN's step from its k-point to the true top, and the gap of 4.2 eV is HSE06's by our DFT code.", "As the Fermi level rises through the gap, the defect's charge goes from +1 to 0, then −1. (+1/0) lies 2.81 eV above the valence-band top and 1.35 eV below the conduction-band bottom. (0/−1) lies 4.04 eV above the valence-band top and 0.12 eV below the conduction-band bottom.", "Counting from the valence-band top, the study from r²SCAN's energies, in the same gap, has (+1/0) at 3.30 eV; (0/−1) at 4.07 eV.", "At a charge of +1, it has 6 O at 2.00 to 2.11 Å, where Al had 6 O at 2.04 to 2.09 Å. At a charge of 0, with one unpaired electron and 93% of the atoms' spin on one Ti, it has 6 O at 2.04 to 2.24 Å, where Al had 6 O at 2.04 to 2.09 Å. At a charge of −1, with two unpaired electrons and 69% of the atoms' spin on one Ti, it has 6 O at 2.01 to 2.27 Å, where Al had 6 O at 2.04 to 2.09 Å.", "HSE06 often makes so wide a gap too narrow, by a few tenths of an eV or, in the widest, by over 2 eV, so levels may lie further from one edge or both than is given, and one just inside the true gap may be missed.", "The remaining notes are on the crystal's structure and ground state.", "The crystal's relaxation began in space group Ima2 with 18 atoms in the primitive cell, and ended within 0.03 Å of the higher symmetry of space group Imma."]}, "run_times": {"this_property": ["Our DFT code, r²SCAN single point (18 atoms, 36 k-points): 5 s on 4 vCPUs (AMD EPYC).", "Our DFT code, HSE06 single point with band energies (18 atoms, 32 k-points, bands at 1 k-point): 53 s on 16 vCPUs (AMD EPYC).", "Our DFT code, r²SCAN single point with band energies (18 atoms, 75 k-points, bands at 4 k-points): 8 s on 4 vCPUs (AMD EPYC).", "Our DFT code, r²SCAN DFPT Γ-point phonons, permittivity and Born charges with their ground state (18 atoms, 36 k-points, further k-points of its own for the field's response): 25 s on 16 vCPUs (AMD EPYC).", "pydefect, finite-size charge corrections, 14 runs: 2 to 3 s each on 4 vCPUs, summing to 36 s.", "Its runs, timed or not, include those on the perfect crystal, and the semilocal search for the defect's structures."]}}